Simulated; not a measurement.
{"formula": "YSc3Mg4", "space_group": "P4/mmm", "property": "orbital make-up of the electronic states", "method": {"name": "r²SCAN, with Löwdin's projections of the states", "program": "our DFT code", "known_error": "In our tests on 61 crystals, our DFT code and VASP agreed within 0.05 eV on a centre and 1 point on a share nine times in ten, but another choice of orbitals often changes a share by 10 to 60% of itself, and typically moves a centre by 0.1 eV, or by 0.3 for an early metal's d and 0.7 for a metal's p."}, "notes": ["Our DFT code projects the states on free atoms' orbitals, made orthogonal by Löwdin's method, and our own script averages over energy, so counts and shares are approximate.", "A shell's centre is the mean energy of the middle 80% of its filled states, over all its element's atoms, and its marks are the means around their 10% and 90% points. Its count includes its share of the bonds, so a formally empty shell has one too.", "Energies are from the Fermi level, and states are counted down to −17 eV. A shell may have gaps between its marks, so its centre is a mean and needn't be a level. Weight in a distant band can pull a mark far out, and the centre too.", "Densities of states are of both spins, and are converged to about 5%, except beside narrow peaks and in dips. Those at the Fermi level are averaged over about 0.1 eV, so beside a steep edge they take in its tail.", "The rest of the states lies in shells that aren't named, such as most elements' outer s, or in no orbital, as between the atoms. Most metals' empty p shells aren't projected on, so their neighbours' counts and shares take in part of that weight.", "The d shells of Y and Sc are wide enough to take in part of the neighbours' states, so their weight in the filled states and at the Fermi level can be too high."], "caution": "The crystal's structure or ground state is in some doubt; see the notes after the results.", "values": {"filled_shells": {"Y 4d": {"electrons_per_atom": 2.7, "centre_eV": -1.09, "lower_mark_eV": -2.8, "upper_mark_eV": -0.2}, "Sc 3d": {"electrons_per_atom": 2.0, "centre_eV": -0.87, "lower_mark_eV": -2.5, "upper_mark_eV": -0.1}}, "states_at_the_fermi_level_per_eV_per_atom": 0.94, "mean_states_per_eV_per_atom_in_ranges_from_the_fermi_level": {"−1.5 to 0 eV": 0.84, "−0.3 to 0 eV": 1.17, "0 to 0.3 eV": 0.85, "0 to 1.5 eV": 0.9}, "shares_at_the_fermi_level_percent": {"Sc 3d": 60, "Y 4d": 17, "the rest": 23}, "states_at_the_fermi_level_per_eV_per_atom_of_its_element": {"Y 4d": 1.28, "Sc 3d": 1.5}}, "structure": {"cell": {"a": 5.148, "c": 7.361}, "sites": [["Y", "1a", 0, 0, 0], ["Sc", "1b", 0, 0, 0.5], ["Sc", "1c", 0.5, 0.5, 0], ["Sc", "1d", 0.5, 0.5, 0.5], ["Mg", "4i", 0, 0.5, 0.2609]], "relaxed_in": "r²SCAN", "starting_structure": "a calculated one from the Alexandria database"}, "ground_state": {"method": "r²SCAN", "program": "our DFT code", "energy_above_hull_meV_per_atom": 12, "magnetic_order": "ferrimagnetic", "kind_of_order_is_decided_in_this_method": false}, "notes_on_the_results": {"notes": ["Within 1.5 eV of the Fermi level the density of states, per eV and atom and averaged over about 0.1 eV, is highest (1.59) at the upper end of that range. Within 1.5 eV of the Fermi level it is lowest (0.41) at the lower end of that range.", "The remaining notes are on the crystal's structure and ground state.", "The magnetic order is undecided, since the lowest states are too close to rank with confidence. DFT often gives a metal weak moments that the real one lacks, so this one's may not be real."]}, "run_times": {"this_property": ["Our DFT code, r²SCAN single point with density of states (8 atoms, 245 k-points, 1,521-point k-mesh for the density of states, spin-polarised): 1.8 min on 16 vCPUs (AMD EPYC)."]}}